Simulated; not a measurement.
{"formula": "BaTeSe3", "space_group": "Pnma", "property": "dielectric response", "method": {"name": "r²SCAN perturbation theory for the field, and r²SCAN+rVV10 finite displacements for the vibrations, at 0 K", "program": "dft", "known_error": "In our tests against measurements, in r²SCAN, electronic permittivities of main-group and closed-shell compounds were typically 4% too high (65 crystals)."}, "notes": ["In our tests on crystals that have gaps under 1.5 eV and no Pb or Bi, the electronic permittivity was up to 40% off.", "The indices and the reflectance, at normal incidence, hold well below the gap and above the vibrations, and the polarisability is by Clausius and Mossotti's relation. A single permittivity is a mean over directions, and the single index and the reflectance follow from the mean electronic permittivity. The principal indices are listed lowest first, and the birefringence is their spread.", "Tensors have x along a and y in the plane of a and b, and a Born tensor is that of the atom at its site's listed position, with a row for each direction of the field. An element's sites are numbered in the structure's order.", "The listed frequencies are harmonic, at Γ and transverse, with each degenerate set given once. Stability away from Γ wasn't calculated.", "The values leave out spin–orbit coupling.", "The remaining notes are on the crystal's structure and ground state.", "The gap in r²SCAN+rVV10 is typically 20 to 30% too narrow, by our tests."], "caution": "Some of these results are doubtful; see the notes after them.", "values": {"static_permittivity": null, "electronic_permittivity": 8.04, "ionic_permittivity": null, "refractive_index": 2.83, "principal_refractive_indices": [2.777, 2.813, 2.912], "birefringence": 0.135, "reflectance_below_the_gap": 0.229, "electronic_polarisability_Å3_per_formula_unit": 26.1, "static_permittivity_tensor": null, "electronic_permittivity_tensor": [[7.71, 0, 0], [0, 8.48, 0], [0, 0, 7.91]], "born_charges_e": [{"site": "Ba", "mean": 2.93, "tensor": [[2.82, 0, -0.34], [0, 3.01, 0], [-0.5, 0, 2.97]]}, {"site": "Te", "mean": 2.87, "tensor": [[3.91, 0, 0.13], [0, 2.26, 0], [0.08, 0, 2.45]]}, {"site": "Se1", "mean": -1.93, "tensor": [[-2.3, 0, -0.16], [0, -0.73, 0], [-0.06, 0, -2.77]]}, {"site": "Se2", "mean": -1.94, "tensor": [[-2.22, 0.06, 0.21], [-0.09, -2.27, -0.69], [0.22, -0.68, -1.32]]}], "infrared_active_frequencies_cm-1": [14, 55, 68, 68, 71, 72, 78, 87, 93, 97, 98, 102, 109, 115, 125, 139, 212, 216, 224, 224, 233], "permittivity_that_each_adds": null, "other_optical_frequencies_cm-1": [30, 37, 40, 40, 46, 49, 50, 59, 59, 62, 62, 62, 65, 67, 70, 71, 72, 75, 79, 95, 96, 97, 106, 107, 108, 115, 115, 118, 141, 202, 208, 211, 217, 223, 232, 236], "highest_polar_longitudinal_frequency_cm-1": 238}, "structure": {"cell": {"a": 7.561, "b": 7.218, "c": 11.449}, "sites": [["Ba", "4c", 0.2459, 0.25, 0.0868], ["Te", "4c", 0.4714, 0.25, 0.7547], ["Se", "4c", 0.1372, 0.25, 0.5533], ["Se", "8d", 0.1304, 0.5168, 0.8441]], "relaxed_in": "r²SCAN+rVV10", "starting_structure": "a calculated one from the Alexandria database"}, "ground_state": {"method": "r²SCAN+rVV10", "program": "dft", "energy_above_hull_meV_per_atom": 0, "magnetic_order": "none"}, "notes_on_the_results": {"notes": ["The static permittivity is too unsure to count as a result. A polar vibration, at 14 cm⁻¹, is too near zero to tell whether the crystal would distort, since for such a vibration a real frequency under 20 cm⁻¹ can't be told from an imaginary one. As calculated, the static permittivity would be 14.5 along a, 35.6 along b and 14.6 along c, with a mean of 21.6. The polar vibrations' mean frequency, weighted by what each adds and taken over inverse squares, is only roughly 20 cm⁻¹.", "The lowest optical vibration's kinetic energy is 82% Se and 17% Ba, and the highest one's 57% Se and 42% Te.", "The structure's symmetry forbids piezoelectricity."]}, "run_times": {"this_property": ["r²SCAN+rVV10 finite-difference Γ-point phonons with their ground state (20 atoms, 24 k-points): 2.1 min on 16 vCPUs (AMD EPYC).", "r²SCAN DFPT permittivity and Born charges with their ground state (20 atoms, 24 k-points, 120-point k-mesh for the density and further k-points of its own for the field's response): 3.7 min on 16 vCPUs (AMD EPYC).", "Together these used 93 vCPU-minutes."]}}